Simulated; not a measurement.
{"formula": "Cu2SiSeS2", "space_group": "Imm2", "property": "point defect", "of": {"defect": "Se on S's site"}, "method": {"name": "HSE06 supercell at one k-point, with the atoms held where r²SCAN left them after a search in PBEsol, and corrected for its size", "program": "VASP 6.6.1, with our DFT code for the band gap and the permittivities, and pydefect 0.10.1 for the correction", "known_error": "This sort of defect wasn't checked systematically, but donors' levels deeper than 0.1 eV were 0.3 eV from measured ones on average, and anion vacancies' 0.5 eV."}, "notes": ["Charges from +2 to −2 were calculated, in a supercell of 54 atoms whose images lie 11.1 Å apart. There, at one mean-value k-point, away from Γ, VASP relaxed 13 defect structures with PBEsol, and then, with r²SCAN, the best at each charge that the defect held. A relaxation stops, often at its first step in the second functional, once it is predicted to gain under 4 meV more in the first or 8 meV in the second, and that gain is counted. One that runs out of steps may have up to 50 meV left. The size correction (after Kumagai and Oba) uses a static permittivity of 9.8 to 12.5 by axis.", "VASP then ran HSE06 on one of the defect's structures and on the perfect cell, with the atoms held. Those are the states that were stable in r²SCAN or might become so, and the hybrid hasn't tested any other charge. The valence-band top is the perfect cell's highest level, moved by r²SCAN's step from its k-point to the true top, and the gap of 1.3 eV is HSE06's by our DFT code.", "An electron that might trap itself beside it wasn't sought. Only the nearest neighbours are listed, so longer bonds may be left out.", "The remaining notes are on the crystal's structure and ground state.", "r²SCAN puts Cu's and Ag's filled d levels too high, so such a compound's gap is typically 0.6 to 1.1 eV too narrow, and can close."], "caution": "Some of these results are doubtful; see the notes after them.", "values": {"host_band_gap_eV": 1.26, "stable_charges": [0], "transition_levels": []}, "structure": {"cell": {"a": 3.745, "b": 11.056, "c": 5.371}, "sites": [["Cu", "4d", 0, 0.3252, 0], ["Si", "2a", 0, 0, 0.0602], ["Se", "2b", 0, 0.5, 0.2856], ["S", "4d", 0, 0.1631, 0.2632]], "relaxed_in": "r²SCAN", "starting_structure": "a calculated one, made by putting other elements into a structure from the Materials Project or the Crystallography Open Database and relaxing it with the learned potential PET-OMat"}, "ground_state": {"method": "r²SCAN", "program": "our DFT code", "energy_above_hull_meV_per_atom": 5, "magnetic_order": "none"}, "notes_on_the_results": {"notes": ["The defect is neutral at every Fermi level, with no level found in the gap. No positive state was found to be stable in the gap. No negative state was found to be stable in the gap.", "Counting from the valence-band top, the study from r²SCAN's energies, in the same gap, has no level in the gap.", "At a charge of 0, it has 1 Si at 2.23 Å and 3 Cu at 2.37 to 2.41 Å, where S had 1 Si at 2.11 Å and 3 Cu at 2.27 Å.", "Another form of this crystal is 5 meV per atom lower, so this one may be unstable to a distortion that this supercell can't hold."]}, "run_times": {"this_property": ["Our DFT code, r²SCAN single point (6 atoms, 72 k-points): 6 s on 4 vCPUs (Intel Xeon 6975P-C).", "Our DFT code, HSE06 single point with band energies (6 atoms, 135 k-points, bands at 1 k-point): 36 s on 16 vCPUs (AMD EPYC).", "Our DFT code, r²SCAN single point with band energies (6 atoms, 243 k-points, bands at 4 k-points): 10 s on 4 vCPUs (AMD EPYC).", "Our DFT code, r²SCAN DFPT Γ-point phonons, permittivity and Born charges with their ground state (6 atoms, 320 k-points, further k-points of its own for the field's response): 2.4 min on 4 vCPUs (Intel Xeon 6975P-C).", "pydefect, finite-size charge corrections, 12 runs: 2 to 3 s each on 4 vCPUs (AMD EPYC), summing to 28 s.", "Its runs, timed or not, include those on the perfect crystal, and the semilocal search for the defect's structures."]}}